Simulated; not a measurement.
{"formula": "BiCuOSe", "space_group": "P4/nmm", "property": "large polarons", "method": {"name": "r²SCAN, by Fröhlich's model and Feynman's solution of it, from the band masses, the Born charges and the vibrations at Γ", "program": "dft", "known_error": "In our tests on six simple semiconductors and halides, the electrons' coupling lay within 20% of the value that follows from measurements in five (listed by Devreese, arXiv:cond-mat/0004497) and was half of it in CuCl (whose measured phonon we took from memory), and holes, edges of d or f bands and compounds of Pb, Bi or Po weren't tested."}, "notes": ["Spin–orbit coupling is left out. Where the edge is made of the p, d or f levels of Bi or Se, it can change a mass severalfold, and the other values change with the mass.", "Masses are in electron masses, at the polar phonons' energy from each band edge, and α is the Fröhlich coupling. The model leaves out short-range forces, which can trap a carrier whatever its α.", "Here k is in the reciprocal vectors of the cell that is given.", "The remaining notes are on the crystal's structure and ground state.", "The ground state's two gaps alone don't show whether spin–orbit coupling has inverted the bands.", "r²SCAN puts Cu's and Ag's filled d levels too high, so such a compound's gap is typically 0.6 to 1.1 eV too narrow, and can close.", "With spin–orbit coupling a gap in r²SCAN is usually too narrow, unless the bands are inverted, so it needn't be nearer the real one than the gap without."], "caution": "Some of these results are doubtful; see the notes after them.", "structure": {"origin_choice": 2, "cell": {"a": 3.916, "c": 9.035}, "sites": [["Bi", "2c", 0.25, 0.25, 0.3612], ["Cu", "2a", 0.75, 0.25, 0], ["O", "2b", 0.75, 0.25, 0.5], ["Se", "2c", 0.25, 0.25, 0.8276]], "relaxed_in": "r²SCAN", "starting_structure": "a calculated one from the Materials Project"}, "values": {"electron_frohlich_coupling": null, "electron_polaron_binding_meV": null, "electron_polaron_mass_m_e": null, "hole_frohlich_coupling": null, "hole_polaron_binding_meV": null, "hole_polaron_mass_m_e": null, "mean_longitudinal_polar_phonon_meV": 28}, "ground_state": {"method": "r²SCAN", "program": "dft", "energy_above_hull_meV_per_atom": 0, "magnetic_order": "none"}, "notes_on_the_results": {"notes": ["ε∞ is 12.93 and ε₀ is 104, and 1/ε∞ − 1/ε₀, as a mean over directions, is 0.0668. The longitudinal polar modes that screen most lie between 13 and 58 meV. One mean stands for them only roughly.", "Electrons, at Z: the conductivity mass is 0.20, and α uses ⟨√m⟩² = 0.21. Summed over the polar modes, α is 0.70, and with a mean phonon of 28 meV the length √(ħ/2mω) is 25.4 Å. The polaron is bound by 20.1 meV, and its mass is 0.22. By direction and band, the masses run from about 0.15 to 0.49 or more, so one mass stands for them only roughly. None of these numbers for the electrons counts as a value, since in r²SCAN another valley at Γ, or a flat stretch of the band, lies within 0.05 eV of their edge, and the model leaves that out.", "Holes, at a point near k = (0.19, 0.17, 0.01): the conductivity mass is 0.60, and α uses ⟨√m⟩² = 0.81. Summed over the polar modes, α is 1.39, and with a mean phonon of 28 meV the length √(ħ/2mω) is 12.9 Å. The polaron is bound by 40.0 meV, and its mass is 0.87. With the band's anisotropy, the coupling is taken to add to the polaron's mass as α = 1.96 would in a round band. By direction and band, the masses run from about 0.24 to 2.8 or more, so one mass stands for them only roughly. None of these numbers for the holes counts as a value, since in r²SCAN another valley at a point near k = (0.25, 0, 0.5), or a flat stretch of the band, lies within 0.05 eV of their edge, and the model leaves that out.", "With so narrow a calculated gap, ε∞ and a light band's mass can be far off, and the polarons' values with them.", "Spin–orbit coupling more than halves the gap in r²SCAN, so these values, which leave it out, may be far off."]}, "run_times": {"this_property": ["r²SCAN DFPT Γ-point phonons, permittivity and Born charges with their ground state (8 atoms, 256 k-points, 1,014-point k-mesh for the density and further k-points of its own for the field's response): 2.1 min on 4 vCPUs (AMD EPYC 9R45).", "r²SCAN DFPT Γ-point phonons with their ground state (8 atoms, 1,152 k-points): 6 s on one H100 GPU.", "r²SCAN single point with band energies, 6 runs (8 atoms, 192 k-points): from 8 s (bands at 3 k-points) to 11 s (bands at 49 k-points) on 4 vCPUs, summing to 55 s.", "r²SCAN single point with band energies (8 atoms, 192 k-points, bands at 393 k-points): 9 s on 16 vCPUs (AMD EPYC).", "Together these used 14 vCPU-minutes and 6 s of an H100."]}}